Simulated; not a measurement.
{"formula": "Sc2MgAu3", "space_group": "P4/mmm", "property": "relaxed structure and formation energy", "method": {"name": "r²SCAN", "program": "our DFT code", "known_error": "On alloys and other crystals with few anions or none in our tests, it missed measured formation enthalpies by 0.05 eV per atom and volumes by 1.5% on average. Its competing phases and elements may have used any of our builds. Put on one zero, their energies agreed within 0.13 meV per atom in nine of ten, but about one magnetic run in fifty ended in another state."}, "notes": ["A learned potential took the relaxation's first steps, and DFT finished it. No distortion of lower symmetry was looked for, except any that an order of spins or orbitals brings, so the crystal may be unstable against one.", "The values with spin–orbit coupling rest on a further run, with no atom moved. All the others leave it out. In our tests on six compounds, our DFT code and VASP differed by 0.01 eV per atom on average in the coupling's effect on the formation energy.", "The hull is built from a list of measured and predicted phases of these elements, in the same method. Most of those were relaxed by a learned potential and then loosely by DFT, which in a few left the potential's cell as it was.", "In our tests the cohesive energies of 22 transition metals missed by 0.4 eV per atom on average, and a compound carries its elements' errors in proportion.", "The states at the Fermi level are averaged over about 0.1 eV.", "A label such as Au1 counts that element's sites, in the structure's order.", "The formation energy is relative to hcp Sc (ferromagnetic in r²SCAN, unlike the real metal; the moments lower that metal by about 40 meV per Sc atom), hcp Mg and fcc Au."], "caution": "Some of these results are doubtful; see the notes after them.", "values": {"formation_energy_eV_per_atom": -0.785, "energy_above_hull_meV_per_atom": 24, "cohesive_energy_eV_per_atom": 4.12, "band_gap_eV": 0.0, "states_at_fermi_level_per_eV_per_atom": 0.59, "unenhanced_sommerfeld_coefficient_mJ_per_K2_per_mol_of_atoms": 1.39, "density_g_per_cm3": 10.36, "volume_Å3_per_atom": 18.84, "magnetic_order": "none", "formation_energy_with_spin_orbit_eV_per_atom": -0.809, "band_gap_with_spin_orbit_eV": 0.0, "states_at_fermi_level_with_spin_orbit_per_eV_per_atom": 0.57, "dimensions_of_bonding": 3, "is_polar": false, "nearest_neighbours_Å": {"Sc–Au": 2.88, "Mg–Au": 2.9}, "neighbours": {"Sc": "8 Au (4 at 2.88 and 4 at 2.93 Å), 1 Mg at 3.32 Å and 5 Sc (4 at 3.34 and 1 at 3.47 Å)", "Mg": "8 Au at 2.90 Å, 2 Sc at 3.32 Å and 4 Mg at 3.34 Å", "Au1": "8 Sc at 2.93 Å and 6 Au (4 at 3.34 and 2 at 3.37 Å)", "Au2": "4 Sc at 2.88 Å, 4 Mg at 2.90 Å and 6 Au (4 at 3.34 and 2 at 3.37 Å)"}, "lowest_mixture_of_other_formulas": [{"formula": "Sc3MgAu4", "space_group": "R-3m", "share_of_atoms": 0.667, "formation_energy_eV_per_atom": -0.823, "structure_is_from": "Alexandria"}, {"formula": "ScMgAu2", "space_group": "Fm-3m", "share_of_atoms": 0.333, "formation_energy_eV_per_atom": -0.781, "structure_is_from": "the Materials Project"}], "energy_above_that_mixture_meV_per_atom": 24}, "structure": {"cell": {"a": 3.344, "c": 10.108}, "sites": [["Sc", "2g", 0, 0, 0.3286], ["Mg", "1a", 0, 0, 0], ["Au", "1d", 0.5, 0.5, 0.5], ["Au", "2h", 0.5, 0.5, 0.1667]], "relaxed_in": "r²SCAN", "before_relaxation": {"source": "a calculated one from the Alexandria database", "space_group": "P4/mmm", "cell": {"a": 3.383, "c": 10.096}, "sites": [["Sc", "2g", 0, 0, 0.3283], ["Mg", "1a", 0, 0, 0], ["Au", "1d", 0.5, 0.5, 0.5], ["Au", "2h", 0.5, 0.5, 0.1674]]}}, "notes_on_the_results": {"notes": ["Another structure of this formula, one from Alexandria in space group P-3m1, lies 22 meV per atom below the crystal. That structure has a formation energy of −0.807 eV per atom and 18.8 Å³ per atom, and is listed with 12 atoms in its primitive cell. On its own mesh of k-points, that structure's gap is zero in r²SCAN.", "No lower state came from starting with parallel or opposed spins."]}, "run_times": {"relaxation_and_ground_state": ["The learned potential PET-MAD, first guess at the structure, which DFT may not use (6 atoms): 10 s on 4 vCPUs (AMD EPYC).", "Our DFT code, r²SCAN single point, 11 runs: from 8 s (6 atoms, 100 k-points, spin-polarised) to 29 s (12 atoms, 144 k-points, spin-polarised, light settings) on 4 vCPUs (AMD EPYC), summing to 2.8 min.", "Our DFT code, r²SCAN relaxation (6 atoms, 324 k-points, 5 steps): 13 s on 4 vCPUs (AMD EPYC).", "Our DFT code, r²SCAN single point with band energies (6 atoms, 392 k-points, bands at 196 k-points): 19 s on 4 vCPUs (AMD EPYC).", "Our DFT code, r²SCAN single point with density of states (6 atoms, 144 k-points, 1,152-point k-mesh for the density of states): 14 s on 4 vCPUs (AMD EPYC).", "Our DFT code, r²SCAN+SOC single point with density of states (6 atoms, 144 k-points, 1,152-point k-mesh for the density of states): 10 s on 16 vCPUs (AMD EPYC).", "Together these used 17 vCPU-minutes."]}}